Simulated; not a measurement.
{"formula": "MgIn4Bi2", "space_group": "Cmmm", "property": "optical response and colour of a metal", "method": {"name": "r²SCAN+rVV10", "program": "dft", "known_error": "In our tests on 21 metals, its reflectance near 633 nm missed the measured one by 4 percentage points in the median, but by 19 to 28 in copper, TiN and AuAl₂, and in an earlier test by 38 in VN."}, "notes": ["The spectrum is that of independent particles, without local fields or spin–orbit coupling. The free electrons' damping isn't calculated, but taken as 0.1 eV. The transitions between bands are smeared by 0.1 eV, and their lifetimes, which would smooth peaks and dips, are left out.", "A reflectance is a flat surface's at normal incidence, and the colour is that of its mirror reflection in daylight. They and ε are means over polarisations. The film is free-standing and has that mean ε, and the sunlight is AM1.5G. The sphere is far smaller than the wavelength, and a value for a range is a mean over photon energy. The dip is the lowest clear local minimum from 390 to 750 nm, and its place is only rough.", "The lowest plasmon is taken as the first energy at which ε₁ rises through zero with an ε₂ under 2, or under 5 if that zero is sharp. The strongest peak of energy loss can lie far higher. Over 8 eV ε₁ often grazes zero, so the plasmon can be many eV wide, and another zero could have counted. Its energy hasn't been tested against measurement."], "values": {"unscreened_plasma_energy_of_free_electrons_eV": 7.23, "least_unscreened_plasma_energy_over_polarisations_eV": 6.86, "polarisation_of_plasmon_and_onset": "along b", "lowest_plasmon_eV": 11.14, "interband_onset_eV": null, "reflectance_percent": {"450 nm": 66, "550 nm": 73, "633 nm": 75, "650 nm": 76}, "permittivity_at_633_nm": {"ε1": -20, "ε2": 19}, "dip_in_reflectance": {"wavelength_nm": 450, "reflectance_percent": 66}, "interband_ε2": {"0.5 eV": 95, "0.75 eV": 52, "1 eV": 42, "1.25 eV": 29, "1.5 eV": 22, "2 eV": 18, "3 eV": 12, "5 eV": 3.4}, "plasmonic_quality_−ε1/ε2_at_633_nm": 1.1, "colour_CIELAB": {"L*": 88, "a*": 0, "b*": 5, "C*": 5}, "sunlight_absorbed_by_an_opaque_piece_percent": 21, "daylight_through_a_10_nm_film_percent": 21, "width_of_hyperbolic_range_eV": 0.0, "absorption_of_a_small_sphere_in_water_um2_per_um3": {"400 to 700 nm": 13, "700 to 1350 nm": 2.3}, "mean_interband_ε2_from_800_to_2500_nm": 43}, "structure": {"cell": {"a": 8.726, "b": 10.257, "c": 4.383}, "sites": [["Mg", "2a", 0, 0, 0], ["In", "4e", 0.25, 0.25, 0], ["In", "4j", 0, 0.2693, 0.5], ["Bi", "4h", 0.2499, 0, 0.5]], "relaxed_in": "r²SCAN+rVV10", "starting_structure": "a calculated one from the Alexandria database"}, "ground_state": {"method": "r²SCAN+rVV10", "program": "dft", "energy_above_hull_meV_per_atom": 85, "magnetic_order": "none"}, "notes_on_the_results": {"notes": ["The free electrons' plasma energy is 7.23 eV (6.9 along a, 7.6 along b and 7.2 along c). The plasmon is given for light polarised along b, where the crystal conducts best. With the transitions between bands, the lowest plasmon lies at 11.14 eV, where that polarisation's ε₁ rises through zero and ε₂, with the free electrons' part, is 0.23.", "For light polarised along b, the ε₂ of the transitions between bands is already over 1 at 0.3 eV, the lowest energy that is looked at, so no onset is given. A clear window, in which it stays under 1 just above the plasmon, is looked for only where the plasmon lies under 5 eV.", "At 633 nm, depending on the polarisation, it reflects 71% along a, 81% along b and 73% along c, a contrast of 9 points by the unrounded values.", "The absorption of a small sphere of it in water has no strong, clear peak between 0.5 and 5 eV, but rises to 93 μm² per μm³ by 5 eV. The sphere's plasmon needs ε₁ near −3.5 and a small ε₂."]}, "run_times": {"this_property": ["r²SCAN+rVV10 single point with independent-particle optics (7 atoms, 300 k-points, 150-point k-mesh for the optics, 102 bands, k·p interpolation between the k-points): 79 s on 4 vCPUs (AMD EPYC)."]}}